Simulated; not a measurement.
{"material": "amorphous SiO₂/largely crystalline HfO₂ with an oxide layer of 75% In and 25% La", "family": "dipole layers between amorphous silica and largely crystalline hafnia", "design": {"dopant": "La", "codopant": "In", "share": 75}, "added_cations_1e14_per_cm2": {"In": 5.44, "La": 1.81}, "method": "Learned potentials made this structure. NEP89 quenched the two films, and PET-MAD relaxed them, and then, with every mass set to 25 u, melted the middle of the stack at 5000 K, held it at 3200 K for 4.5 ps, cooled it to 1400 K in 9 ps and then to 100 K, and relaxed it. r²SCAN at 500 eV (PAW, Γ point, dipole correction) then relaxed it for up to 12 steps, towards 0.12 eV/Å. Atoms tagged 0 stayed where the potentials put them, and those tagged 2 moved as one body. The undoped stacks' and crystalline oxides' values were calculated beforehand in the DFT code, with the same PAW files. A threshold shift is the vacuum step of a blank, which is the same stack with a layer of HfO₂, less this stack's.", "check_against_measurements": "This method missed its check: for six elements, differences between mean shifts were 0.32 V off, where 0.25 was allowed and predicting no change gives 0.44. That supports a large change's direction, and not its size. The other quantities are unchecked. No measured shift was compared for In.", "limits": "There is no silicon channel, gate metal or fixed charge, and the layer was put at the interface by hand. The potentials have no explicit long-range electrostatics. PET-MAD's energies favour large dipoles more than r²SCAN's do, so it probably exaggerates differences between layers. The slab's free faces can set its gap. The melt's height is fixed by an assumed volume for each oxide, which the added thickness mostly repeats.", "note": "This is one small glass. Its step scatters from glass to glass by 0.6 to 1.2 V, depending on the layer, so only the mean of many is a prediction. A state's shares are as the DFT code divides it among the atoms, and another division would give other shares.", "zero_of_the_shifts": "The blank only adds HfO₂ to HfO₂, which should shift nothing, yet its vacuum step lies 0.26 ± 0.05 V from that of the stack with no layer, for an unknown cause. So the zero of these shifts is unsure by about that much, and those from the blank were mostly more negative than the measured ones. This layer's mean shift is negative from the blank and positive from the stack with no layer, so the calculation doesn't show which way it moves a threshold.", "threshold_shift_of_all_cells_V": {"mean": -0.252, "standard_error": 0.069, "cells": 127, "mean_from_the_stack_with_no_layer": 0.016}, "r2SCAN": {"vacuum_step_hafnia_less_silica_eV": -0.355, "slab_gap_eV": 2.781, "highest_filled_state_shares": {"O": 0.95, "Si": 0.0, "Hf": 0.04, "In": 0.0, "La": 0.0}, "lowest_empty_state_shares": {"O": 0.58, "Si": 0.04, "Hf": 0.04, "In": 0.33, "La": 0.01}, "threshold_shift_V": -1.234, "largest_force_left_eV_per_angstrom": 0.104, "dopants": {"In": {"effective_coordination_number": 4.7, "oxygen_bond_angstrom": 2.129, "share_of_its_oxygens_on_Si": 0.4, "share_of_its_oxygens_on_Hf": 0.6}, "La": {"effective_coordination_number": 5.21, "oxygen_bond_angstrom": 2.404, "share_of_its_oxygens_on_Si": 0.36, "share_of_its_oxygens_on_Hf": 0.64}}, "Si_O_Si_bridges": 42, "oxygens_on_one_Si": 12, "O_O_bonds": 0}, "structure_from_the_learned_potentials": {"cell_angstrom": [10.5, 10.5, 29.0], "elements": "O Si O O Si O O O O O O O Si Si O O Si Si O O Si O O O O O O Si Si O Si Si O Si Si Si O Si O O O Si Si O O O O O Si Si O O Si Si O O O O O O Si O O O O Si O O O O Si O O O O Hf O O Hf O O O O O O O Hf O O O O O O Hf O O O O Hf O O O Hf Hf O O Hf Hf O O O O O O O O Hf O Hf O Hf Hf O Hf O Hf O Hf O Hf Hf O Hf O O Hf O Hf Hf O O Hf O Hf In In O O O In O O O O In In O O La O In La O O", "tags": "11101010001001110000010010011111101100010101111100010010000101001011001012222211221111222121212211221211112221111112122212222121211121212221121111111111111111111111", "positions_angstrom": [[2.08, 3.848, 10.293], [2.437, 6.498, 14.55], [9.328, 10.313, 11.326], [10.174, 3.996, 5.148], [8.098, 0.96, 13.627], [6.128, 1.006, 5.626], [5.847, 1.46, 10.24], [4.032, 7.667, 8.249], [0.287, 7.834, 7.464], [8.171, 8.088, 7.813], [3.548, 1.412, 11.7], [9.475, 1.37, 5.539], [5.433, 10.312, 6.52], [3.449, 3.761, 9.388], [9.88, 8.392, 9.786], [10.476, 8.311, 12.477], [9.619, 8.668, 8.214], [2.504, 10.096, 6.782], [2.319, 4.42, 5.526], [2.261, 8.677, 5.98], [0.765, 8.012, 5.919], [6.598, 6.688, 9.766], [1.303, 0.606, 6.409], [10.314, 9.224, 5.308], [4.403, 1.159, 15.066], [5.412, 8.695, 6.202], [7.575, 3.194, 5.45], [0.906, 3.781, 13.87], [4.272, 1.073, 10.334], [4.543, 4.751, 10.094], [3.563, 7.83, 11.992], [9.037, 1.279, 10.8], [10.115, 4.371, 9.806], [4.936, 7.294, 6.945], [5.676, 5.746, 10.718], [0.575, 3.54, 10.789], [6.409, 2.52, 7.752], [6.594, 1.3, 8.813], [6.242, 6.45, 7.392], [3.672, 2.146, 9.254], [8.523, 5.543, 8.372], [9.404, 8.696, 11.332], [10.264, 0.127, 6.193], [8.14, 1.32, 9.445], [8.303, 1.853, 12.198], [4.264, 9.145, 12.685], [4.909, 6.906, 11.666], [4.357, 9.972, 9.984], [9.132, 2.937, 5.856], [0.816, 5.0, 5.78], [6.099, 10.469, 8.003], [2.806, 8.065, 10.563], [6.217, 2.586, 6.127], [9.75, 4.507, 8.246], [1.773, 5.036, 14.327], [9.269, 3.171, 7.46], [0.504, 5.069, 7.378], [4.152, 6.164, 6.068], [0.719, 6.55, 5.216], [10.483, 2.026, 10.654], [3.755, 4.588, 6.299], [10.146, 3.588, 14.984], [2.544, 9.824, 8.374], [3.454, 4.271, 7.863], [7.967, 8.048, 11.591], [7.463, 6.754, 8.385], [6.633, 4.889, 11.639], [7.252, 10.096, 13.673], [3.888, 0.28, 6.379], [4.923, 3.544, 5.8], [3.446, 8.828, 9.266], [9.679, 10.195, 7.656], [4.176, 0.48, 20.189], [2.78, 2.442, 21.832], [0.054, 2.434, 22.027], [4.184, 7.684, 22.322], [2.812, 0.685, 23.783], [8.063, 0.686, 23.784], [8.944, 4.312, 16.697], [9.684, 8.796, 16.14], [0.048, 5.93, 22.031], [8.057, 4.185, 23.798], [9.728, 2.702, 17.95], [1.689, 2.371, 13.96], [1.94, 10.253, 14.854], [1.132, 6.673, 19.138], [9.43, 4.181, 22.323], [2.808, 4.182, 23.793], [0.373, 0.679, 23.842], [5.406, 4.35, 16.994], [2.771, 5.928, 21.835], [4.204, 1.886, 17.532], [8.021, 5.928, 21.837], [9.707, 5.866, 19.397], [8.03, 2.444, 21.837], [0.054, 9.429, 22.023], [1.786, 0.977, 19.798], [2.695, 9.131, 17.889], [1.521, 2.433, 23.415], [8.06, 7.682, 23.788], [9.552, 0.586, 14.317], [5.619, 7.688, 23.852], [3.34, 0.266, 16.673], [8.59, 9.453, 19.659], [6.117, 2.682, 19.246], [9.956, 4.099, 20.248], [4.184, 4.185, 22.322], [6.772, 2.436, 23.419], [5.3, 9.433, 22.03], [5.069, 9.659, 17.018], [7.92, 0.092, 18.028], [1.406, 7.442, 15.381], [9.148, 7.571, 20.203], [2.065, 3.598, 19.152], [3.832, 6.399, 15.302], [0.369, 7.682, 23.847], [5.668, 2.665, 15.79], [5.624, 0.685, 23.845], [9.436, 7.68, 22.319], [5.616, 4.185, 23.851], [5.037, 8.238, 18.521], [4.189, 0.687, 22.318], [2.808, 7.682, 23.79], [6.768, 5.934, 23.422], [5.305, 2.437, 22.029], [7.891, 1.931, 18.679], [5.297, 5.936, 22.036], [2.107, 9.511, 19.805], [2.778, 9.432, 21.834], [5.939, 4.7, 18.835], [5.751, 5.973, 15.571], [6.744, 8.686, 19.331], [1.52, 9.429, 23.414], [4.337, 4.168, 20.183], [8.03, 9.432, 21.835], [0.506, 2.462, 19.503], [0.366, 4.18, 23.849], [9.44, 0.681, 22.317], [6.77, 9.434, 23.417], [0.182, 9.249, 19.025], [6.466, 7.454, 14.414], [1.516, 5.929, 23.419], [4.602, 6.215, 18.681], [3.781, 2.252, 19.473], [3.207, 0.63, 13.461], [6.342, 8.498, 12.671], [6.26, 7.209, 17.085], [2.582, 7.126, 13.042], [3.679, 8.017, 20.123], [0.234, 8.966, 14.361], [7.234, 2.061, 14.439], [9.234, 0.91, 20.119], [7.943, 4.908, 18.583], [5.599, 4.122, 14.472], [0.678, 7.912, 17.373], [0.491, 1.481, 15.517], [7.469, 2.711, 16.852], [0.29, 4.015, 12.351], [7.269, 9.086, 16.097], [7.803, 5.228, 15.423], [2.844, 5.708, 19.678], [7.758, 4.157, 13.293], [1.57, 1.245, 17.155], [9.984, 5.882, 17.382]]}, "structure_after_r2SCAN": {"cell_angstrom": [10.5, 10.5, 29.0], "elements": "O Si O O Si O O O O O O O Si Si O O Si Si O O Si O O O O O O Si Si O Si Si O Si Si Si O Si O O O Si Si O O O O O Si Si O O Si Si O O O O O O Si O O O O Si O O O O Si O O O O Hf O O Hf O O O O O O O Hf O O O O O O Hf O O O O Hf O O O Hf Hf O O Hf Hf O O O O O O O O Hf O Hf O Hf Hf O Hf O Hf O Hf O Hf Hf O Hf O O Hf O Hf Hf O O Hf O Hf In In O O O In O O O O In In O O La O In La O O", "tags": "11101010001001110000010010011111101100010101111100010010000101001011001012222211221111222121212211221211112221111112122212222121211121212221121111111111111111111111", "positions_angstrom": [[2.122, 3.79, 10.234], [2.528, 6.282, 14.404], [9.517, 10.247, 11.237], [10.174, 3.996, 5.148], [8.23, 0.812, 13.563], [6.128, 1.006, 5.626], [5.848, 1.456, 10.24], [4.032, 7.667, 8.249], [0.287, 7.834, 7.464], [8.171, 8.088, 7.813], [3.515, 1.361, 11.642], [9.475, 1.37, 5.539], [5.433, 10.312, 6.52], [3.492, 3.7, 9.355], [9.945, 8.314, 9.747], [10.44, 8.159, 12.452], [9.619, 8.668, 8.214], [2.504, 10.096, 6.782], [2.319, 4.42, 5.526], [2.261, 8.677, 5.98], [0.765, 8.012, 5.919], [6.574, 6.68, 9.74], [1.303, 0.606, 6.409], [10.314, 9.224, 5.308], [4.526, 0.999, 14.902], [5.412, 8.695, 6.202], [7.575, 3.194, 5.45], [0.991, 3.577, 13.782], [4.277, 1.036, 10.299], [4.605, 4.641, 10.075], [3.564, 7.716, 11.928], [9.125, 1.186, 10.718], [10.14, 4.348, 9.795], [4.936, 7.294, 6.945], [5.713, 5.671, 10.678], [0.624, 3.459, 10.704], [6.409, 2.52, 7.752], [6.594, 1.3, 8.813], [6.242, 6.45, 7.392], [3.701, 2.086, 9.179], [8.523, 5.543, 8.372], [9.445, 8.63, 11.275], [10.264, 0.127, 6.193], [8.143, 1.257, 9.423], [8.428, 1.721, 12.14], [4.242, 9.023, 12.648], [4.907, 6.803, 11.607], [4.389, 9.936, 9.963], [9.132, 2.937, 5.856], [0.816, 5.0, 5.78], [6.099, 10.469, 8.003], [2.797, 8.03, 10.524], [6.217, 2.586, 6.127], [9.75, 4.507, 8.246], [1.934, 4.789, 14.209], [9.269, 3.171, 7.46], [0.504, 5.069, 7.378], [4.152, 6.164, 6.068], [0.719, 6.55, 5.216], [10.539, 1.96, 10.487], [3.755, 4.588, 6.299], [10.208, 3.464, 14.83], [2.544, 9.824, 8.374], [3.454, 4.271, 7.863], [7.948, 8.103, 11.406], [7.463, 6.754, 8.385], [6.747, 4.842, 11.531], [7.364, 9.966, 13.564], [3.888, 0.28, 6.379], [4.923, 3.544, 5.8], [3.444, 8.817, 9.258], [9.679, 10.195, 7.656], [4.597, 0.184, 19.95], [3.243, 2.184, 21.588], [0.518, 2.176, 21.782], [4.648, 7.426, 22.078], [3.276, 0.428, 23.539], [8.527, 0.428, 23.539], [9.072, 4.181, 16.523], [9.857, 8.6, 16.087], [0.511, 5.673, 21.787], [8.521, 3.927, 23.553], [9.987, 2.446, 17.506], [1.701, 2.139, 13.93], [2.048, 10.079, 14.85], [1.425, 6.352, 18.93], [9.894, 3.923, 22.078], [3.271, 3.925, 23.548], [0.837, 0.421, 23.597], [5.48, 4.183, 16.779], [3.235, 5.67, 21.59], [4.44, 1.664, 17.365], [8.485, 5.671, 21.592], [9.991, 5.579, 19.252], [8.494, 2.187, 21.592], [0.518, 9.171, 21.779], [2.198, 0.734, 19.638], [3.002, 8.924, 17.715], [1.985, 2.176, 23.17], [8.524, 7.424, 23.543], [9.656, 0.416, 14.289], [6.083, 7.431, 23.608], [3.575, 0.063, 16.537], [8.96, 9.232, 19.414], [6.386, 2.411, 19.064], [10.32, 3.738, 19.912], [4.647, 3.927, 22.077], [7.236, 2.179, 23.175], [5.764, 9.175, 21.786], [5.323, 9.499, 16.815], [8.193, -0.031, 17.825], [1.501, 7.206, 15.249], [9.534, 7.357, 19.977], [2.464, 3.349, 18.922], [3.95, 6.244, 15.1], [0.833, 7.424, 23.602], [5.807, 2.499, 15.644], [6.087, 0.427, 23.6], [9.899, 7.422, 22.075], [6.08, 3.927, 23.606], [5.342, 8.042, 18.32], [4.653, 0.429, 22.074], [3.272, 7.424, 23.545], [7.231, 5.676, 23.178], [5.768, 2.18, 21.785], [8.21, 1.756, 18.536], [5.761, 5.679, 21.791], [2.46, 9.266, 19.636], [3.242, 9.174, 21.589], [6.204, 4.432, 18.579], [5.867, 5.798, 15.341], [7.136, 8.44, 18.996], [1.984, 9.171, 23.17], [4.705, 3.937, 19.978], [8.494, 9.174, 21.59], [0.942, 2.123, 18.998], [0.83, 3.923, 23.604], [9.904, 0.423, 22.072], [7.234, 9.176, 23.172], [0.528, 9.038, 18.81], [6.59, 7.266, 14.189], [1.98, 5.671, 23.174], [4.944, 5.996, 18.537], [4.164, 1.996, 19.349], [3.202, 0.525, 13.394], [6.344, 8.436, 12.558], [6.428, 7.004, 16.837], [2.569, 6.936, 12.903], [4.025, 7.782, 19.892], [0.381, 8.812, 14.307], [7.392, 1.914, 14.379], [9.643, 0.685, 19.845], [8.201, 4.696, 18.456], [5.747, 3.941, 14.277], [0.886, 7.628, 17.244], [0.495, 1.35, 15.593], [7.586, 2.658, 16.772], [0.368, 3.85, 12.278], [7.493, 8.886, 15.945], [7.936, 5.083, 15.239], [3.159, 5.424, 19.446], [7.888, 4.009, 13.155], [1.75, 1.132, 17.145], [10.163, 5.711, 17.226]]}, "run_times": ["melt and quench of 2 cells with the learned potential PET-MAD, 64 runs (164 atoms): 2,007 to 5,425 s each on 4 vCPUs (AMD EPYC, Intel Xeon).", "r²SCAN relaxation, 127 runs (164 atoms): 134 to 1,088 s each on 16 vCPUs (AMD EPYC, Intel Xeon).", "HSE06 single point, 4 runs (164 atoms): 428 to 749 s each on 16 vCPUs (AMD EPYC)."]}